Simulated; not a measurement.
{"formula": "ScH2Cl3", "space_group": "P6_3/mmc", "property": "Bader charges", "method": {"name": "r²SCAN+rVV10, with Bader's analysis of the density", "program": "our DFT code", "known_error": "In our tests on over 100 crystals, our DFT code's and VASP's mean charges of an element differed by 0.01 e in the median, and by about 0.3 e at most, in perchlorates, where our DFT code's match a calculation with all the electrons."}, "notes": ["A Bader charge is not an oxidation state: in a salt it's usually smaller, and in an alloy it also counts how the atoms share the space.", "Our own script averages the atoms' charges, and gives any maximum of the density on a bond between two like atoms of a non-metal or metalloid to those atoms.", "The remaining notes are on the crystal's structure and ground state.", "The gap of a halide in r²SCAN+rVV10 is typically 25 to 35% too narrow, by our tests."], "structure": {"cell": {"a": 6.985, "c": 6.376}, "sites": [["Sc", "2a", 0, 0, 0], ["H", "4f", "1/3", "2/3", 0.1916], ["Cl", "6h", 0.8414, 0.6828, 0.25]], "relaxed_in": "r²SCAN+rVV10", "starting_structure": "a calculated one from the Alexandria database"}, "values": {"mean_charges_e": {"Sc": 2.0, "H": 0.0, "Cl": -0.67}, "mean_basin_volumes_Å3": {"Sc": 9.6, "H": 10.6, "Cl": 33.4}}, "ground_state": {"method": "r²SCAN+rVV10", "program": "our DFT code", "energy_above_hull_meV_per_atom": 62, "magnetic_order": "none"}, "notes_on_the_results": {"notes": ["The basins leave out 3% of the cell, where the density is under 0.001 electrons per bohr³."]}, "run_times": {"this_property": ["Our DFT code, r²SCAN+rVV10 single point with Bader charges (12 atoms, 162 k-points): 25 s on 4 vCPUs (Intel Xeon)."]}}